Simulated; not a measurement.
{"formula": "SrZnIn3", "space_group": "I4mm", "property": "relaxed structure and formation energy", "method": {"name": "r²SCAN", "program": "dft", "known_error": "On alloys and other crystals with few anions or none in our tests, it missed measured formation enthalpies by 0.05 eV per atom and volumes by 1.5% on average. Its competing phases and elements may have used one too. Put on one zero, their energies agreed within 0.13 meV per atom in nine of ten, but about one magnetic run in fifty ended in another state."}, "notes": ["A learned potential took the relaxation's first steps, and DFT finished it. No distortion of lower symmetry was looked for, except any that an order of spins or orbitals brings, so the crystal may be unstable against one.", "The hull is built from a list of measured and predicted phases of these elements, in the same method. Most of those were relaxed by a learned potential and then loosely by DFT, which in a few left the potential's cell as it was.", "The states at the Fermi level are averaged over about 0.1 eV.", "A label such as In1 counts that element's sites, in the structure's order.", "The formation energy is relative to fcc Sr (ferromagnetic in r²SCAN, unlike the real metal; the moments lower that metal by about 8 meV per Sr atom), hcp Zn and tetragonal In.", "The relaxed crystal is itself among the listed phases, one from the Materials Project."], "caution": "Some of these results are doubtful; see the notes after them.", "structure": {"cell": {"a": 4.626, "c": 12.11}, "sites": [["Sr", "2a", 0, 0, 0], ["Zn", "2a", 0, 0, 0.3922], ["In", "2a", 0, 0, 0.6086], ["In", "4b", 0, 0.5, 0.2638]], "relaxed_in": "r²SCAN", "before_relaxation": {"source": "a calculated one from the Materials Project", "space_group": "I4mm", "cell": {"a": 4.629, "c": 12.121}, "sites": [["Sr", "2a", 0, 0, 0], ["Zn", "2a", 0, 0, 0.3908], ["In", "2a", 0, 0, 0.6075], ["In", "4b", 0, 0.5, 0.2628]]}}, "values": {"formation_energy_eV_per_atom": -0.422, "energy_above_hull_meV_per_atom": 0, "cohesive_energy_eV_per_atom": 2.51, "band_gap_eV": 0.0, "states_at_fermi_level_per_eV_per_atom": 0.24, "unenhanced_sommerfeld_coefficient_mJ_per_K2_per_mol_of_atoms": 0.56, "density_g_per_cm3": 6.38, "volume_Å3_per_atom": 25.91, "magnetic_order": "none", "dimensions_of_bonding": 3, "is_polar": true, "nearest_neighbours_Å": {"Zn–In": 2.62, "Sr–Zn": 3.52}, "neighbours": {"Sr": "4 Zn at 3.52 Å and 12 In (4 at 3.53, 4 at 3.68 and 4 at 3.94 Å)", "Zn": "5 In (1 at 2.62 and 4 at 2.79 Å) and 4 Sr at 3.52 Å", "In1": "1 Zn at 2.62 Å, 4 In at 2.98 Å and 4 Sr at 3.53 Å", "In2": "2 Zn at 2.79 Å, 6 In (2 at 2.98 and 4 at 3.27 Å) and 4 Sr (2 at 3.68 and 2 at 3.94 Å) [distorted cuboctahedron]"}, "lowest_mixture_of_other_formulas": [{"formula": "SrIn4", "space_group": "I4/mmm", "share_of_atoms": 0.578, "formation_energy_eV_per_atom": -0.407, "structure_is_from": "the Materials Project"}, {"formula": "Sr4Zn51", "space_group": "R-3", "share_of_atoms": 0.216, "formation_energy_eV_per_atom": -0.219, "structure_is_from": "the Materials Project"}, {"formula": "SrIn2", "space_group": "P6_3/mmc", "share_of_atoms": 0.206, "formation_energy_eV_per_atom": -0.621, "structure_is_from": "the Materials Project"}], "energy_above_that_mixture_meV_per_atom": -11}, "notes_on_the_results": {"notes": ["Learned potentials relaxed some other structures of this formula and put them higher, and DFT didn't calculate them, so one may still be lower. The nearest is in space group I-4m2, and is estimated to lie about 55 meV per atom higher.", "No moments survive from a start with parallel spins."]}, "run_times": {"relaxation_and_ground_state": ["The learned potential PET-MAD, first guess at the structure, which DFT may not use (5 atoms): 12 s on 4 vCPUs (Intel Xeon).", "r²SCAN single point, 4 runs (5 atoms): from 8 s (243 k-points, spin-polarised, light settings) to 16 s (800 k-points) on 4 vCPUs (AMD EPYC), summing to 43 s.", "r²SCAN relaxation (5 atoms, 288 k-points, 5 steps): 19 s on 4 vCPUs (AMD EPYC).", "r²SCAN relaxation (5 atoms, 800 k-points, 5 steps): 14 s on 16 vCPUs (AMD EPYC).", "r²SCAN single point with band energies (5 atoms, 400 k-points, bands at 153 k-points): 26 s on 4 vCPUs (AMD EPYC).", "Together these used 10 vCPU-minutes."]}}